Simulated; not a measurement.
{"series": "A molecule breaks one of a surface atom's bonds (the etchant: H₂O₂; the proton's relay: none; the atom's end groups: F₂; the atom's bonds to the solid: 2; the earlier steps: 1 × HF; the kind of bond: one to the solid)", "what_changes": "the surface and its site, and where an atom has unlike bonds the one that breaks", "about": "These values are gathered from the members' own records, and the series may have further members that aren't given here. A pair of members is compared in the methods that have both. The methods disagree on it if two put it in opposite orders, each by more than any stated margin, and it's otherwise too close to tell if one is within that margin. Signs are counted likewise. A percentage is null where the mean size is within the margin. Agreement between methods doesn't show that they're right.", "quantities": [{"quantity": "the reaction energy, in eV", "methods_and_checks": ["Plane-wave PAW DFT on slabs in the DFT code, with no zero-point terms. A learned potential proposed the structures, r²SCAN+rVV10 converged them, and any other method is a single point on those. Where 17 saddles from the same search were set against experiments, mostly for small molecules on silicon and metals, r²SCAN+rVV10's energy from the gas was off by 0.38 eV on average (70% of their mean size), and too low in 16. Against seven measured activation energies of eliminations from silanes, halodisilanes and germanes in the gas, r²SCAN+rVV10 with zero-point terms was off by 0.18 eV on average (8%), and missed our mark on the changes between like reactions (0.28 eV off, or about 100% of their mean size). On those molecules ωB97M-V (7%) and CCSD(T) (5%) met our marks. The highest step of one atom's removal didn't predict the measured activation energies of eight whole etches of Si and SiO₂, and missed our mark. Three of those, all by halogens or their atoms, had a stage for which no path to a stable product was found, and the other five were off by 0.8 eV on average (about 80%). RPBE has no dispersion term, so can put a state that dispersion binds, as it does a large adsorbed molecule, far too high. The methods' agreement is therefore also counted without it."], "members": [{"member": "Si(100)-(2×1), with one H on each dimer atom; site 1; (*Si)₂SiF₂; bond to *Si (a back bond)", "note": "Its own record lists a doubt. A search for the etchant's first reaction there has a record of its own. It's to the lowest product found. The first search's product gives -4.92 eV in r²SCAN+rVV10.", "r²SCAN+rVV10": -5.15, "HSE06-D3(BJ)": -4.9, "rev-vdW-DF2": -4.73, "RPBE": -3.86, "ωB97M-V": -5.26}, {"member": "Si(111), with one H on each top Si atom; site 1; (*Si)₂SiF₂; bond to *Si (a back bond)", "note": "Its own record lists a doubt. A search for the etchant's first reaction there has a record of its own.", "r²SCAN+rVV10": -4.81, "HSE06-D3(BJ)": -4.56, "rev-vdW-DF2": -4.41, "RPBE": -3.58, "ωB97M-V": -4.93}], "agreement": {"margin": 0.03, "all methods but RPBE": {"on_each_member's_sign": {"agree": 2, "disagree": 0}, "on_each_pair's_order": {"agree": 1, "disagree": 0}}, "all methods": {"on_each_member's_sign": {"agree": 2, "disagree": 0}, "on_each_pair's_order": {"agree": 1, "disagree": 0}}, "HSE06-D3(BJ) against r²SCAN+rVV10": {"on_each_member's_sign": {"agree": 2, "disagree": 0}, "on_each_pair's_order": {"agree": 1, "disagree": 0}, "mean_difference": 0.25, "mean_absolute_difference_as_percent_of_the_mean_size": 5.0, "mean_absolute_difference_in_changes_between_members_as_percent_of_their_mean_size": 0.0}, "rev-vdW-DF2 against r²SCAN+rVV10": {"on_each_member's_sign": {"agree": 2, "disagree": 0}, "on_each_pair's_order": {"agree": 1, "disagree": 0}, "mean_difference": 0.41, "mean_absolute_difference_as_percent_of_the_mean_size": 8.2, "mean_absolute_difference_in_changes_between_members_as_percent_of_their_mean_size": 5.9}, "ωB97M-V against r²SCAN+rVV10": {"on_each_member's_sign": {"agree": 2, "disagree": 0}, "on_each_pair's_order": {"agree": 1, "disagree": 0}, "mean_difference": -0.115, "mean_absolute_difference_as_percent_of_the_mean_size": 2.3, "mean_absolute_difference_in_changes_between_members_as_percent_of_their_mean_size": 2.9}, "RPBE against r²SCAN+rVV10": {"on_each_member's_sign": {"agree": 2, "disagree": 0}, "on_each_pair's_order": {"agree": 1, "disagree": 0}, "mean_difference": 1.26, "mean_absolute_difference_as_percent_of_the_mean_size": 25.3, "mean_absolute_difference_in_changes_between_members_as_percent_of_their_mean_size": 17.6}}}]}